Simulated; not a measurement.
{"formula": "Ca2Au6Sn", "space_group": "P-3m1", "property": "relaxed structure and formation energy", "method": {"name": "r²SCAN", "program": "dft", "known_error": "On alloys and other crystals with few anions or none in our tests, it missed measured formation enthalpies by 0.05 eV per atom and volumes by 1.5% on average. Its competing phases and elements may have used any of our builds. Put on one zero, their energies agreed within 0.13 meV per atom in nine of ten, but about one magnetic run in fifty ended in another state."}, "notes": ["A learned potential took the relaxation's first steps, and DFT finished it. No distortion of lower symmetry was looked for, except any that an order of spins or orbitals brings, so the crystal may be unstable against one.", "The values with spin–orbit coupling rest on a further run, with no atom moved. All the others leave it out.", "The hull is built from a list of measured and predicted phases of these elements, in the same method. Most of those were relaxed by a learned potential and then loosely by DFT, which in a few left the potential's cell as it was.", "In our tests the cohesive energies of 22 transition metals missed by 0.4 eV per atom on average, and a compound carries its elements' errors in proportion.", "The states at the Fermi level are averaged over about 0.1 eV.", "The formation energy is relative to fcc Ca, fcc Au and grey Sn.", "Our list of phases has no other structure of this formula, so none was compared.", "r²SCAN puts grey tin, the reference for Sn, about 0.1 eV per atom too far below white tin, the metal (against the real difference in Mehl et al., arXiv:2010.07168). So a metal's formation energy can be about 0.1 eV too high for each Sn atom, as our fit to measured intermetallics also finds, with a wide scatter. That changes its energy above the hull only where elemental Sn is a competing phase."], "structure": {"cell": {"a": 6.352, "c": 5.568}, "sites": [["Ca", "2d", "1/3", "2/3", 0.167], ["Au", "6i", 0.1871, 0.8129, 0.676], ["Sn", "1a", 0, 0, 0]], "relaxed_in": "r²SCAN", "before_relaxation": {"source": "a calculated one from the Alexandria database", "space_group": "P-3m1", "cell": {"a": 6.404, "c": 5.64}, "sites": [["Ca", "2d", "1/3", "2/3", 0.1689], ["Au", "6i", 0.1868, 0.8132, 0.6773], ["Sn", "1a", 0, 0, 0]]}}, "values": {"formation_energy_eV_per_atom": -0.572, "energy_above_hull_meV_per_atom": 6, "cohesive_energy_eV_per_atom": 3.68, "band_gap_eV": 0.0, "states_at_fermi_level_per_eV_per_atom": 0.3, "unenhanced_sommerfeld_coefficient_mJ_per_K2_per_mol_of_atoms": 0.72, "density_g_per_cm3": 11.78, "volume_Å3_per_atom": 21.62, "magnetic_order": "none", "formation_energy_with_spin_orbit_eV_per_atom": -0.568, "band_gap_with_spin_orbit_eV": 0.0, "states_at_fermi_level_with_spin_orbit_per_eV_per_atom": 0.32, "dimensions_of_bonding": 3, "is_polar": false, "nearest_neighbours_Å": {"Au–Sn": 2.74, "Ca–Au": 3.17}, "neighbours": {"Ca": "12 Au (3 at 3.17, 3 at 3.26 and 6 at 3.30 Å)", "Au": "1 Sn at 2.74 Å, 4 Au (2 at 2.79 and 2 at 2.84 Å) and 4 Ca (1 at 3.17, 1 at 3.26 and 2 at 3.30 Å)", "Sn": "6 Au at 2.74 Å [octahedron, angles 81 to 99°]"}, "shortest_distances_of_other_pairs_Å": {"Ca–Sn": 3.78}, "lowest_mixture_of_other_formulas": [{"formula": "Ca4Au10Sn3", "space_group": "Cmce", "share_of_atoms": 0.54, "formation_energy_eV_per_atom": -0.61, "structure_is_by_analogy": true}, {"formula": "Ca2Au7", "space_group": "Cmcm", "share_of_atoms": 0.429, "formation_energy_eV_per_atom": -0.571, "structure_is_by_analogy": true}, {"formula": "AuSn", "space_group": "P6_3/mmc", "share_of_atoms": 0.032, "formation_energy_eV_per_atom": -0.13, "structure_is_from": "the Materials Project"}], "energy_above_that_mixture_meV_per_atom": 6}, "notes_on_the_results": {"notes": ["The relaxed crystal is itself among the listed phases, one from Alexandria.", "No lower state came from starting with parallel spins."]}, "run_times": {"relaxation_and_ground_state": ["The learned potential PET-MAD, first guess at the structure, which DFT may not use (9 atoms): 14 s on 4 vCPUs (AMD EPYC).", "r²SCAN single point, 5 runs (9 atoms): from 9 s (180 k-points, light settings) to 21 s (576 k-points) on 4 vCPUs (AMD EPYC), summing to 73 s.", "r²SCAN relaxation, 2 runs (9 atoms): 9 s (243 k-points, 5 steps) and 13 s (576 k-points, 4 steps) on 16 vCPUs (AMD EPYC).", "r²SCAN single point with band energies (9 atoms, 252 k-points, bands at 142 k-points): 12 s on 16 vCPUs (AMD EPYC).", "r²SCAN single point with density of states (9 atoms, 150 k-points, 1,200-point k-mesh for the density of states): 12 s on 16 vCPUs (AMD EPYC).", "r²SCAN+SOC single point with density of states (9 atoms, 150 k-points, 1,200-point k-mesh for the density of states): 33 s on 16 vCPUs (AMD EPYC).", "Together these used 27 vCPU-minutes."]}}